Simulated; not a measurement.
{"formula": "Sc2CI2", "space_group": "P-3m1", "property": "effective masses", "method": {"name": "r²SCAN+rVV10 without spin–orbit coupling or phonons, as the bare bands' conductivity masses, averaged over each edge's carriers at 300 K", "program": "The DFT code and BoltzTraP2 26.3.1", "known_error": "In our tests against HSE06 with spin–orbit coupling, r²SCAN's mean masses were 8% off for the electrons of 12 semiconductors and 13% off for the holes of nine, which were mostly too light."}, "notes": ["A carrier's mass is the harmonic mean over directions.", "The distance to the next band is the least at one k-point, among the states within 0.1 eV of the edge.", "Spin–orbit coupling on its heavy atoms can change the masses markedly.", "Spin–orbit coupling splits a degenerate valence top, and can make the holes' density-of-states mass lighter.", "The remaining notes are on the crystal's structure and ground state.", "With spin–orbit coupling a gap in r²SCAN+rVV10 is usually too narrow, so it needn't be nearer the real one than the gap without."], "caution": "The crystal's structure or ground state is in some doubt; see the notes after the results.", "structure": {"cell": {"a": 3.65, "c": 10.024}, "sites": [["Sc", "2d", "1/3", "2/3", 0.1177], ["C", "1a", 0, 0, 0], ["I", "2d", "1/3", "2/3", 0.6792]], "relaxed_in": "r²SCAN+rVV10", "starting_structure": "a calculated one from the Alexandria database"}, "values": {"electron_mass_mₑ": 0.61, "electron_masses_by_direction_mₑ": {"in the ab plane": 0.42, "along c": 5.4}, "electron_density_of_states_mass_mₑ": 2.4, "effective_density_of_conduction_states_at_300_K_per_cm3": 9.3e+19, "conduction_bottom_at": "M", "distance_to_the_next_conduction_band_eV": 2.36, "hole_mass_mₑ": 0.5, "hole_masses_by_direction_mₑ": {"in the ab plane": 0.35, "along c": 2.9}, "hole_density_of_states_mass_mₑ": 1.1, "effective_density_of_valence_states_at_300_K_per_cm3": 2.7e+19, "valence_top_at": "Γ", "distance_to_the_next_valence_band_eV": 0.0}, "ground_state": {"method": "r²SCAN+rVV10", "program": "dft", "energy_above_hull_meV_per_atom": 24, "magnetic_order": "none"}, "notes_on_the_results": {"notes": ["Two bands meet at the valence top, to within 5 meV.", "The remaining notes are on the crystal's structure and ground state.", "In r²SCAN+rVV10, a gap as narrow as this crystal's is often half the real one, or less.", "Spin–orbit coupling takes the ground state's density of states at the Fermi level from 0.00 to 0.05 per eV per atom."]}, "run_times": {"this_property": ["r²SCAN+rVV10 single point with band energies, 4 runs (5 atoms, 225 k-points): from 10 s (bands at 58 k-points) to 21 s (bands at 248 k-points) on 4 vCPUs (Intel Xeon), summing to 64 s.", "r²SCAN+rVV10 single point with band energies, 2 runs (5 atoms, 225 k-points, bands at 320 k-points): 6 to 15 s each on 16 vCPUs (Intel Xeon).", "BoltzTraP2, band interpolation and Boltzmann transport (5 atoms, 3 bands, 609 irreducible k-points): 49 s on 4 vCPUs (AMD EPYC).", "Together these used 13 vCPU-minutes."]}}